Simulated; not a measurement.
{"formula": "Li3TaO4", "space_group": "P2/c", "property": "Seebeck coefficient against doping and temperature", "of": {"carriers": "holes"}, "method": {"name": "Boltzmann equation at a constant relaxation time, on HSE06's bands with spin–orbit coupling, as our own script fitted them to its levels and r²SCAN's", "program": "The DFT code and BoltzTraP2 26.3.1", "known_error": "In our only tests with gaps over 1 eV in r²SCAN, on three oxides and TiCoSb, whose gaps reach 2.2 eV, it fell short of all 14 measured coefficients, typically by a third."}, "notes": ["BoltzTraP2 interpolated the bands from 228 k-points that symmetry leaves distinct, and misses further points near the edges by about 2 meV.", "Each mass is that of one parabolic band with as many holes and the same conductivity or Seebeck coefficient.", "The values without an axis are for grains of all orientations side by side. In so low a symmetry the axes are the conductivity's principal ones, which are found anew at each doping and temperature.", "While one sign of carrier conducts, the coefficient depends on how the relaxation time changes with energy, and not on its length. The second set of values has scattering in proportion to the density of states, which in doped crystals missed measurements by more, nearly always falling short, and sometimes had the wrong sign.", "Doping only moves the Fermi level in the static crystal's bands, which is crude at 10²¹ per cm³. Phonon drag and polarons are left out, and whether the crystal can be so doped or so heated isn't calculated.", "The remaining notes are on the crystal's structure and ground state.", "A crystal with this formula and space group has been made, but this one began from another, predicted structure, and needn't have the same arrangement of atoms.", "In a wide-gap oxide of Ti, V, Nb, Ta, Mo or W, the gap in r²SCAN is typically 0 to 15% below the measured edge of absorption, by our tests."], "caution": "Some of these results are doubtful; see the notes after them.", "structure": {"cell": {"a": 5.106, "b": 6.03, "c": 5.107, "beta": 108.66}, "sites": [["Li", "2e", 0, 0.082, 0.25], ["Li", "2e", 0, 0.6318, 0.25], ["Li", "2f", 0.5, 0.8753, 0.25], ["Ta", "2f", 0.5, 0.3444, 0.25], ["O", "4g", 0.2569, 0.1366, 0.019], ["O", "4g", 0.276, 0.3921, 0.4997]], "relaxed_in": "r²SCAN", "starting_structure": "a calculated one from the Open Quantum Materials Database"}, "values": {"net_doping_per_cm3": [1e+18, 1e+19, 1e+20, 1e+21], "seebeck_coefficient_microvolt_per_K": {"300 K": [720, 522, 324, 138], "600 K": [813, 615, 417, 226], "900 K": [868, 669, 471, 276]}, "seebeck_coefficient_with_scattering_by_density_of_states_microvolt_per_K": {"300 K": [671, 473, 277, 89], "600 K": [754, 556, 358, 164], "900 K": [810, 612, 414, 219]}, "seebeck_coefficient_by_axis_microvolt_per_K": {"best conducting": {"300 K": [711, 512, 314, 119], "600 K": [787, 589, 391, 198], "900 K": [842, 644, 446, 252]}, "second": {"300 K": [734, 536, 340, 167], "600 K": [834, 636, 438, 245], "900 K": [878, 680, 482, 284]}, "third": {"300 K": [746, 548, 352, 186], "600 K": [871, 673, 475, 283], "900 K": [916, 718, 519, 322]}}, "conductivity_over_relaxation_time_1e18_per_ohm_m_s": {"300 K": [0.0099, 0.099, 0.98, 8.4], "600 K": [0.0064, 0.064, 0.64, 5.8], "900 K": [0.0047, 0.047, 0.47, 4.5]}, "conductivity_over_relaxation_time_by_axis_1e18_per_ohm_m_s": {"best conducting": {"300 K": [0.02, 0.2, 2.0, 16], "600 K": [0.011, 0.11, 1.1, 9.6], "900 K": [0.0072, 0.072, 0.71, 6.6]}, "second": {"300 K": [0.0067, 0.067, 0.65, 6.0], "600 K": [0.0051, 0.051, 0.51, 4.8], "900 K": [0.004, 0.04, 0.4, 3.9]}, "third": {"300 K": [0.0033, 0.033, 0.32, 3.0], "600 K": [0.0031, 0.031, 0.31, 3.1], "900 K": [0.0029, 0.029, 0.29, 2.9]}}, "fermi_level_below_the_valence_band_top_eV": {"300 K": [-0.16, -0.1, -0.04, 0.04], "600 K": [-0.38, -0.26, -0.14, -0.01], "900 K": [-0.63, -0.45, -0.27, -0.08]}, "conductivity_mass_in_electron_masses": {"300 K": [2.8, 2.8, 2.9, 3.3], "600 K": [4.4, 4.4, 4.4, 4.8], "900 K": [6.0, 6.0, 6.0, 6.3]}, "seebeck_mass_in_electron_masses": {"300 K": [5.8, 5.8, 5.7, 5.5], "600 K": [5.9, 6.0, 6.0, 6.0], "900 K": [6.0, 6.0, 6.1, 6.1]}, "highest_power_factor_over_relaxation_time_1e10_W_per_m_K2_s": {"300 K": 17, "600 K": 30, "900 K": 34}, "doping_at_that_power_factor_per_cm3": {"300 K": 6e+20, "600 K": 1e+21, "900 K": 1e+21}, "seebeck_coefficient_at_that_power_factor_microvolt_per_K": {"300 K": 172, "600 K": 226, "900 K": 276}, "gap_of_these_bands_eV": 6.11}, "ground_state": {"method": "r²SCAN", "program": "dft", "energy_above_hull_meV_per_atom": 0, "magnetic_order": "none"}, "notes_on_the_results": {"notes": ["The bands are r²SCAN's, corrected by a fit to HSE06's own levels at 45 k-points. Near the edges the fit misses a point that is left out of it by about 3 meV, on average.", "The bands have a gap of 6.11 eV, against a gap of 5.01 eV in r²SCAN with spin–orbit coupling.", "Within 0.3 eV of their top, the valence bands have maxima at a point near k = (0.07, 0, −0.26) (2 valleys), at a point near k = (0.38, 0.5, −0.42) (2 valleys, 0.07 eV lower), at a point near k = (0.17, 0, −0.21) (2 valleys, 0.12 eV lower), at Γ (one valley, 0.15 eV lower) and further off at other points. Here k is in the reciprocal axes of the conventional cell. Valleys with a barrier of under 15 meV between them count as one.", "The highest power factor is sought among the dopings of 10¹⁷ to 10²¹ per cm³ that give the coefficient the carriers' own sign, and leave the Fermi level within 0.5 eV of the gap. At 600 and 900 K it is still rising at one of those limits."]}, "run_times": {"this_property": ["r²SCAN+SOC single point with band energies, 5 runs (16 atoms, 60 k-points): from 7 s (bands at 13 k-points) to 20 s (bands at 84 k-points) on 16 vCPUs (AMD EPYC), summing to 69 s.", "Gaussian-process model of a hybrid's correction to the bands, 3 runs: 2 s each on 4 vCPUs (AMD EPYC), summing to 6 s.", "HSE06+SOC single point with band energies, 2 runs (16 atoms, 36 k-points, light settings): 53 s (bands at 18 k-points) and 56 s (bands at 13 k-points) on 16 vCPUs (AMD EPYC).", "BoltzTraP2, band interpolation and Boltzmann transport (16 atoms, 16 bands, 228 irreducible k-points): 7 s on 4 vCPUs (AMD EPYC).", "BoltzTraP2, band interpolation and search for valleys (16 atoms, 16 bands, 228 irreducible k-points): 3 s on 4 vCPUs (AMD EPYC).", "Together these used 49 vCPU-minutes."]}}